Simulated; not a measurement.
{"formula": "HfTi3Mn4", "space_group": "P4/mmm", "property": "magnetic ground state among collinear orders", "method": {"name": "r²SCAN", "program": "dft", "known_error": "On metals of V to Ni other than oxides and halides in our tests, it told rightly whether a magnet has a net moment or is an antiferromagnet in 82 of 96, made strong magnets' net moments 14% too large on average, and gave moments to 13 of 22 that have no magnetic order. Its competing phases and elements may have used any of our builds. Put on one zero, their energies agreed within 0.13 meV per atom in nine of ten, but about one magnetic run in fifty ended in another state."}, "notes": ["The moments are spins alone, and a site's is that within a sphere whose radius is about 0.4 of its atom's shortest bond.", "A label such as Ti1 counts that element's sites, in the structure's order.", "The values with spin–orbit coupling rest on a further run, with no atom moved and the spins started along c. All the others leave it out.", "Moments that are too large can reverse the polarisation's sign, as they do in iron.", "In our tests r²SCAN made most magnetic metals' net moments too large, a few by over half. A weak moment can be several times too large, and even a large one may not be real."], "caution": "Some of these results are doubtful; see the notes after them.", "structure": {"cell": {"a": 4.428, "c": 6.345}, "sites": [["Hf", "1a", 0, 0, 0], ["Ti", "1b", 0, 0, 0.5], ["Ti", "1c", 0.5, 0.5, 0], ["Ti", "1d", 0.5, 0.5, 0.5], ["Mn", "4i", 0, 0.5, 0.2671]], "relaxed_in": "r²SCAN", "starting_structure": "a calculated one from the Alexandria database"}, "values": {"magnetic_order": "ferrimagnetic", "kind_of_order_is_decided_in_this_method": true, "net_moment_μB_per_formula_unit": 6.46, "magnetisation_T": 0.6, "site_moments_μB": {"Hf": -0.4, "Ti1": -1.11, "Ti2": -1.18, "Ti3": -1.05, "Mn": 2.97}, "spin_polarisation_at_fermi_level_percent": -55, "with_spin_orbit": {"sizes_of_spin_moments_μB": {"Hf": 0.42, "Ti": {"from": 1.06, "to": 1.21}, "Mn": 2.89}, "net_spin_moment_μB_per_formula_unit": 6.0}, "without_it_on_the_same_k_points": {"sizes_of_spin_moments_μB": {"Hf": 0.42, "Ti": {"from": 1.06, "to": 1.21}, "Mn": 2.89}, "net_spin_moment_μB_per_formula_unit": 5.97}, "list_of_orders": [{"order": "the ground state's order (spins opposed in all of the Mn–Ti1 pairs at 2.66 Å, all of the Mn–Ti2 pairs at 2.78 Å, none of the Mn–Mn pairs at 2.97 Å, none at 3.12 Å and none at 3.39 Å)", "energy_meV_per_magnetic_atom": 0}, {"order": "spins opposed in all of the Mn–Ti1 pairs at 2.66 Å, none of the Mn–Mn pairs at 2.97 Å, none at 3.12 Å and all at 3.39 Å (1.0 μB on only 2/3 of the Ti)", "energy_meV_per_magnetic_atom": 61}, {"order": "spins opposed in none of the Mn–Mn pairs at 2.97 Å, half at 3.12 Å and none at 3.39 Å (no moment on Ti)", "energy_meV_per_magnetic_atom": 156}]}, "ground_state": {"method": "r²SCAN", "program": "dft", "energy_above_hull_meV_per_atom": 55}, "notes_on_the_results": {"notes": ["By their coarse meshes of k-points, the list's energies can be several meV off.", "The polarisation is averaged over about 0.1 eV, and is negative since it favours the minority spin.", "This is the lowest state found from 38 collinear starts. The list's distances and energies, per Mn, are from rougher runs with fewer k-points, on the structure relaxed from parallel spins. Some spins of a parallel start turned over by themselves, so there is no relaxed parallel state to compare with. The list leaves out further states, from +164 up."]}}